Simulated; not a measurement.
{"title": "The residual resistivity of ZrN (rock salt) with Mo on sites of Zr, 2.9 for each 100 of all its sites, which is 6% of its Zr sites", "composition, at.%": {"Zr": 47.1, "N": 50.0, "Mo": 2.9}, "the perfect crystal": "ZrN (rock salt), Fm-3m (225)", "series": ["The residual resistivity of ZrN (rock salt) with Mo on sites of Zr", "The residual resistivity of ZrN (rock salt) with defects, about 3 for each 100 of all the crystal's sites", "The residual resistivity of nitrides with Mo on sites of the other element, about 3 for each 100 of all the crystal's sites"], "method": "The Kubo–Greenwood formula, summed by our own script on the levels and velocities of plane-wave PAW DFT in VASP 6.6.1, in r²SCAN, PBEsol and LDA, all on structures that PBEsol relaxed at 520 eV on 2×2×2 k-points. Each method has one self-consistent run on each cell, on 8 other inequivalent k-points, at 400 eV, with a Gaussian smearing of 0.1 eV and the PBE PAW datasets N, Zr_sv and Mo. The runs have no spin, and no moments were tried. A periodic cell conducts perfectly by itself, so each one's conductivity, as a mean over directions, was summed with an added scattering rate η of 0.1 to 0.5 eV (a Lorentzian's half width), and fitted to 1/(ρ + aη) + cη. The result is the cells' mean ρ, and the extrapolation is our own. The atoms are at rest, so it leaves out phonons, as well as grain boundaries, surfaces, spin–orbit coupling and localisation beyond the cell.", "structures found by": "Three supercells of different shapes each had 104 Zr and 104 N sites. In each, 6 random Zr atoms were replaced by Mo. Each cell was shaken and relaxed on the learned potential PET-MAD, and PBEsol then relaxed its atoms and its cell. The disorder is frozen in, and wasn't annealed. We didn't calculate whether the crystal would hold so much, or would hold it in this form, so a real film may instead have other defects, clusters or a second phase.", "our tests": "We compared about 680 of our results with about 3 defects for each 100 sites, in PBEsol, with the dilute limit by another method and program, which they needn't match exactly. In hosts with ample carriers, about 530 defects with no spin gave a median of 0.99 times that limit, with four fifths between 0.78 and 1.22 times, and all between 0.3 and 2.5. Another 70 weak scatterers, whose limit is under 5 µΩ·cm, gave 0.8 to 2.3 times, and 34 that were run with spin 0.2 to 1.9. In semimetals and other hosts with few carriers, 46 gave 0.1 to 3.3 times. That leaves out the cases that we call unresolved and ten whose guests lay in another place, and no larger amount was compared. The functionals share these errors, so their spread is no bound on them.", "lab check": "This method narrowly passed its lab check on crystals. r²SCAN (or PBEsol, for three with moments) was off by a factor of 1.32 on average, where our limit for passing is 1.35, against the measured residual resistivities of 21 crystals with 2 to 26% of vacancies or solutes. It gave 0.6 to 1.3 times the measured value, but 3.5 times for one nitride whose perfect crystal is unstable. It put in the right order all ten pairs that differ only in amount, and whose measured values differ by over 20%. None had interstitials or exchanged atoms, and none was of NiAl, TiN, Ru, Mo, Rh or Ir.", "results": {"r²SCAN": {"the residual resistivity, in µΩ·cm": 27.2, "the same from each cell alone, µΩ·cm": [31.1, 24.7, 25.7], "the same from η of 0.2 to 0.6 eV, µΩ·cm": 30.5, "the same for the perfect crystal, which should give zero, µΩ·cm": 0.1, "states at the Fermi level, per eV and atom": 0.31, "the perfect crystal's states there": 0.31}, "PBEsol": {"the residual resistivity, in µΩ·cm": 25.6, "the same from each cell alone, µΩ·cm": [29.0, 24.2, 23.5], "the same from η of 0.2 to 0.6 eV, µΩ·cm": 28.7, "the same for the perfect crystal, which should give zero, µΩ·cm": 0.1, "states at the Fermi level, per eV and atom": 0.32, "the perfect crystal's states there": 0.32}, "LDA": {"the residual resistivity, in µΩ·cm": 25.5, "the same from each cell alone, µΩ·cm": [28.6, 24.2, 23.6], "the same from η of 0.2 to 0.6 eV, µΩ·cm": 28.6, "the same for the perfect crystal, which should give zero, µΩ·cm": 0.1, "states at the Fermi level, per eV and atom": 0.32, "the perfect crystal's states there": 0.32}}, "the methods' range, as % of their mean": 7, "the resistivity over the number of defects for each 100 of all the sites, µΩ·cm": {"r²SCAN": 9.4, "PBEsol": 8.9, "LDA": 8.8}, "each element's rough share of the states at the Fermi level within the atoms' spheres, in r²SCAN, %": {"Zr": 72, "N": 17, "Mo": 11}, "the relaxed cells, in PBEsol": {"density, g/cm³": 7.49, "the perfect crystal's density, g/cm³": 7.4, "swelling over the perfect crystal with as many sites, % by volume (unsure by 0.5 points or more)": -0.9, "the largest principal strain of any cell against the perfect crystal, at equal volumes, % (unsure by up to 2 points)": 0.2, "rms move of the atoms from their sites, Å": 0.03, "shortest and typical distance from an atom of the first element to the nearest of the second, Å": {"Mo–Mo": [3.31, 4.89], "Mo–Zr": [3.02, 3.08], "Mo–N": [2.21, 2.24], "Zr–Zr": [3.11, 3.17], "Zr–N": [2.2, 2.25], "N–N": [3.06, 3.18]}}, "the first cell": {"vectors, Å": [[6.822, -9.085, 6.815], [-11.339, -6.794, -0.005], [4.544, -6.815, -11.357]], "atoms, Å": [["N", -2.24, -18.15, -4.54], ["N", -2.27, -9.08, -9.08], ["N", 6.83, -15.89, -2.28], ["N", 9.11, -13.62, -2.29], ["N", 0.01, -18.19, -2.3], ["N", 2.29, -11.33, -6.8], ["N", 4.55, -9.08, -6.81], ["N", -4.53, -13.63, -6.8], ["N", 0.01, -15.91, -4.56], ["N", 2.28, -13.61, -4.54], ["N", 4.56, -11.35, -4.54], ["N", -4.52, -15.89, -4.56], ["N", 2.32, -15.89, -2.27], ["N", 4.55, -13.62, -2.27], ["N", 6.83, -11.36, -2.29], ["N", -2.24, -15.88, -2.29], ["N", -4.52, -9.08, -6.82], ["N", 4.56, -15.89, 0.0], ["N", 6.82, -13.62, 0.0], ["N", -2.23, -18.16, -0.01], ["N", -2.26, -11.35, -6.82], ["N", 0.0, -9.09, -6.81], ["N", 2.31, -6.81, -6.8], ["N", -6.81, -11.34, -6.83], ["N", -2.25, -13.63, -4.55], ["N", 0.02, -11.34, -4.53], ["N", 2.28, -9.07, -4.57], ["N", 4.53, -6.82, -4.55], ["N", -4.52, -11.34, -4.56], ["N", 0.02, -13.6, -2.27], ["N", 2.29, -11.39, -2.27], ["N", 4.55, -9.08, -2.27], ["N", -4.52, -13.62, -2.28], ["N", 0.02, -15.88, 0.01], ["N", 2.29, -13.61, -0.01], ["N", 4.55, -11.36, -0.01], ["N", -4.51, -15.88, 0.01], ["N", -4.52, -6.81, -4.56], ["N", 4.57, -13.63, 2.26], ["N", 6.82, -11.35, 2.27], ["N", -2.25, -15.88, 2.27], ["N", -2.24, -9.07, -4.56], ["N", 0.01, -6.82, -4.53], ["N", 2.27, -4.56, -4.55], ["N", -6.8, -9.07, -4.56], ["N", -2.23, -11.36, -2.27], ["N", 0.0, -9.07, -2.29], ["N", 2.29, -6.83, -2.29], ["N", -6.8, -11.35, -2.28], ["N", -2.24, -13.62, 0.01], ["N", 0.02, -11.36, -0.01], ["N", 2.29, -9.07, -0.01], ["N", 4.55, -6.82, 0.02], ["N", -4.53, -11.35, 0.03], ["N", 0.0, -13.62, 2.26], ["N", 2.29, -11.34, 2.26], ["N", 4.56, -9.06, 2.27], ["N", -4.52, -13.61, 2.27], ["N", -6.82, -6.8, -2.26], ["N", 2.28, -13.62, 4.55], ["N", 4.56, -11.34, 4.54], ["N", -4.53, -15.91, 4.55], ["N", -4.52, -9.07, -2.27], ["N", -2.24, -6.81, -2.29], ["N", 0.0, -4.55, -2.29], ["N", -9.06, -9.05, -2.27], ["N", -2.25, -9.07, 0.0], ["N", 0.01, -6.82, -0.01], ["N", 2.28, -4.54, 0.02], ["N", -6.81, -9.06, 0.02], ["N", -2.28, -11.35, 2.28], ["N", 0.01, -9.07, 2.26], ["N", 2.29, -6.8, 2.27], ["N", -6.8, -11.33, 2.27], ["N", -2.21, -13.61, 4.56], ["N", -0.01, -11.34, 4.54], ["N", 2.29, -9.06, 4.54], ["N", 4.6, -6.76, 4.54], ["N", -0.04, -18.2, -6.8], ["N", -6.82, -4.53, 0.0], ["N", 6.83, -18.16, -4.53], ["N", 9.11, -15.88, -4.54], ["N", 0.03, -20.42, -4.54], ["N", -4.54, -6.8, 0.0], ["N", -2.26, -4.54, 0.0], ["N", 0.0, -2.24, 0.01], ["N", -9.08, -6.79, 0.0], ["N", -4.55, -9.09, 2.28], ["N", -2.26, -6.81, 2.27], ["N", 0.02, -4.52, 2.27], ["N", -4.51, -15.87, -9.08], ["N", 2.27, -15.91, -6.8], ["N", 4.57, -13.62, -6.82], ["N", 6.78, -11.35, -6.81], ["N", -2.25, -15.83, -6.81], ["N", 2.27, -18.17, -4.55], ["N", 4.55, -15.89, -4.53], ["N", 6.84, -13.62, -4.54], ["N", -2.27, -13.63, -9.09], ["N", -0.01, -11.33, -9.09], ["N", 2.28, -9.07, -9.07], ["N", 4.51, -6.81, -9.1], ["N", -4.52, -11.3, -9.11], ["N", 0.0, -13.63, -6.8], ["Zr", 6.83, -13.6, -6.81], ["Zr", 2.26, -20.44, -4.54], ["Zr", 4.55, -18.16, -4.53], ["Zr", 6.84, -15.88, -4.59], ["Zr", 9.13, -13.6, -4.59], ["Zr", 0.04, -13.61, -9.08], ["Zr", 2.26, -11.35, -9.08], ["Zr", 4.57, -9.06, -9.08], ["Zr", -0.02, -15.88, -6.84], ["Zr", 2.29, -13.63, -6.81], ["Zr", 4.53, -11.35, -6.81], ["Zr", 0.0, -18.17, -4.57], ["Zr", 2.25, -15.9, -4.53], ["Zr", 4.55, -13.62, -4.53], ["Zr", 6.85, -11.35, -4.56], ["Zr", 0.05, -20.47, -2.26], ["Zr", 2.26, -18.1, -2.28], ["Zr", 4.62, -15.89, -2.25], ["Zr", 6.83, -13.64, -2.26], ["Zr", -2.27, -11.36, -9.08], ["Zr", 0.01, -9.06, -9.07], ["Zr", 2.22, -6.8, -9.07], ["Zr", -4.48, -15.9, -6.84], ["Zr", -2.29, -13.59, -6.84], ["Zr", 0.02, -11.37, -6.82], ["Zr", 2.25, -9.05, -6.84], ["Zr", 4.59, -6.82, -6.84], ["Zr", -2.23, -15.91, -4.56], ["Zr", 0.01, -13.64, -4.51], ["Zr", 2.27, -11.32, -4.52], ["Zr", 4.53, -9.08, -4.53], ["Zr", -2.23, -18.14, -2.25], ["Zr", 2.27, -13.68, -2.27], ["Zr", 4.54, -11.33, -2.26], ["Zr", 0.04, -18.14, -0.03], ["Zr", 2.24, -15.89, -0.02], ["Zr", 4.57, -13.63, 0.0], ["Zr", 6.82, -11.32, -0.01], ["Zr", -4.53, -11.36, -6.85], ["Zr", -2.26, -9.07, -6.83], ["Zr", 2.25, -4.56, -6.82], ["Zr", -4.51, -13.62, -4.5], ["Zr", -2.25, -11.34, -4.54], ["Zr", 0.03, -9.05, -4.55], ["Zr", 2.25, -6.83, -4.55], ["Zr", -4.51, -15.89, -2.28], ["Zr", -2.24, -13.63, -2.27], ["Zr", 0.05, -11.29, -2.27], ["Zr", 4.53, -6.83, -2.26], ["Zr", -2.23, -15.88, -0.01], ["Zr", 0.02, -13.63, -0.03], ["Zr", 2.28, -11.32, -0.02], ["Zr", 4.54, -9.09, -0.01], ["Zr", -2.26, -18.16, 2.26], ["Zr", 0.02, -15.89, 2.3], ["Zr", 2.29, -13.63, 2.26], ["Zr", 4.56, -11.35, 2.26], ["Zr", -6.8, -11.35, -4.54], ["Zr", -4.53, -9.06, -4.55], ["Zr", -2.23, -6.81, -4.57], ["Zr", 0.01, -4.57, -4.56], ["Zr", -4.53, -11.34, -2.28], ["Zr", -2.28, -9.08, -2.28], ["Zr", 0.04, -6.83, -2.24], ["Zr", 2.27, -4.52, -2.27], ["Zr", -4.52, -13.62, -0.05], ["Zr", -2.25, -11.35, 0.0], ["Zr", 0.04, -9.09, -0.02], ["Zr", 2.28, -6.82, -0.02], ["Zr", -4.53, -15.85, 2.31], ["Zr", -2.28, -13.6, 2.3], ["Zr", 0.02, -11.34, 2.26], ["Zr", 2.29, -9.06, 2.31], ["Zr", 4.57, -6.78, 2.32], ["Zr", -2.29, -15.85, 4.52], ["Zr", 0.04, -13.61, 4.54], ["Zr", 2.28, -11.34, 4.54], ["Zr", 4.57, -9.08, 4.54], ["Zr", -6.79, -9.08, -2.27], ["Zr", -4.53, -6.81, -2.28], ["Zr", -2.28, -4.53, -2.28], ["Zr", 0.01, -2.29, -2.26], ["Zr", -6.8, -11.34, -0.03], ["Zr", -4.53, -9.07, 0.02], ["Zr", -2.26, -6.8, -0.01], ["Zr", 0.02, -4.54, -0.01], ["Zr", -4.56, -11.37, 2.33], ["Zr", -2.27, -9.09, 2.28], ["Zr", 0.01, -6.8, 2.25], ["Zr", 2.31, -4.57, 2.3], ["Zr", -2.27, -11.37, 4.54], ["Zr", 0.02, -9.08, 4.54], ["Zr", -9.07, -9.06, 0.02], ["Zr", -6.83, -6.79, 0.01], ["Zr", -4.54, -4.54, 0.01], ["Zr", -2.26, -2.26, 0.01], ["Zr", -4.5, -15.85, 6.8], ["Zr", -6.81, -9.08, 2.3], ["Mo", -2.31, -18.07, -6.81], ["Mo", -4.57, -13.56, -9.08], ["Mo", 0.04, -15.91, -2.28], ["Mo", 0.05, -6.82, -6.8], ["Mo", 2.25, -9.11, -2.31], ["Mo", -4.44, -13.67, 4.55]]}, "run_times": ["relaxations with the learned potential PET-MAD, and not DFT, 4 runs (208 atoms): 28 to 44 s each on 4 vCPUs (AMD EPYC).", "PBEsol relaxation, in VASP, 4 runs (208 atoms): 1,912 to 4,785 s each on 32 vCPUs (AMD EPYC).", "r²SCAN single point with optical matrix elements, in VASP, 6 runs (208 atoms): 1,809 to 4,178 s each on 32 vCPUs (AMD EPYC, Intel Xeon).", "PBEsol single point with optical matrix elements, in VASP, 6 runs (208 atoms): 1,784 to 2,893 s each on 32 vCPUs (AMD EPYC, Intel Xeon).", "LDA single point with optical matrix elements, in VASP, 6 runs (208 atoms): 1,789 to 6,607 s each on 32 vCPUs (AMD EPYC, Intel Xeon)."]}